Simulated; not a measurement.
{"formula": "LuBiO4", "space_group": "P2_1/c", "property": "electronic permittivity and Born charges", "method": {"name": "HSE06 perturbation theory, with the ions held, on the structure from r²SCAN", "program": "dft", "known_error": "In our tests of HSE06 on 19 crystals without moments, the electronic permittivity was typically 2% from the measured one, and at worst 35% too low."}, "notes": ["The indices and the reflectance, at normal incidence, hold well below the gap and above the vibrations, and the polarisability is by Clausius and Mossotti's relation. A single permittivity is a mean over directions, and the single index and the reflectance follow from the mean electronic permittivity. The principal indices are listed lowest first, and the birefringence is their spread.", "Tensors have x along a and y in the plane of a and b, and a Born tensor is that of the atom at its site's listed position, with a row for each direction of the field. An element's sites are numbered in the structure's order.", "The structure's stability wasn't tested in HSE06.", "The values leave out spin–orbit coupling.", "The remaining notes are on the crystal's structure and ground state.", "The gap in r²SCAN is typically 20 to 30% too narrow, by our tests."], "caution": "Some of these results are doubtful; see the notes after them.", "values": {"electronic_permittivity": 4.97, "refractive_index": 2.23, "principal_refractive_indices": [2.178, 2.239, 2.274], "birefringence": 0.096, "reflectance_below_the_gap": 0.145, "electronic_polarisability_Å3_per_formula_unit": 10.7, "electronic_permittivity_tensor": [[4.93, 0, 0.21], [0, 5.01, 0], [0.21, 0, 4.98]], "born_charges_e": [{"site": "Lu", "mean": 3.97, "tensor": [[4.07, 0.49, 0.06], [-0.03, 4.16, 0.21], [0.08, -0.09, 3.69]]}, {"site": "Bi", "mean": 5.09, "tensor": [[4.69, -0.39, 0.15], [0.55, 5.11, -0.35], [0.05, 0.88, 5.48]]}, {"site": "O1", "mean": -2.41, "tensor": [[-2.9, 0.2, -0.22], [0.02, -2.36, 0.36], [-0.08, 0.32, -1.97]]}, {"site": "O2", "mean": -2.25, "tensor": [[-1.83, 0.25, -0.11], [0.33, -2.36, 0.45], [-0.14, 0.4, -2.56]]}, {"site": "O3", "mean": -2.26, "tensor": [[-1.52, -0.34, 0.22], [-0.38, -2.15, -0.15], [0.08, -0.09, -3.1]]}, {"site": "O4", "mean": -2.15, "tensor": [[-2.52, -0.62, -0.1], [-0.51, -2.39, -0.45], [0.02, -0.42, -1.54]]}]}, "structure": {"cell": {"a": 7.676, "b": 5.371, "c": 7.655, "beta": 96.28}, "sites": [["Lu", "4e", 0.1364, 0.2327, 0.3794], ["Bi", "4e", 0.338, 0.7309, 0.1768], ["O", "4e", 0.1036, 0.5154, 0.1702], ["O", "4e", 0.1672, 0.0179, 0.108], ["O", "4e", 0.3272, 0.5855, 0.9235], ["O", "4e", 0.4165, 0.0971, 0.8222]], "relaxed_in": "r²SCAN", "starting_structure": "a guess, made by putting other elements into another crystal's structure, and relaxing or resizing it with learned potentials"}, "ground_state": {"method": "r²SCAN", "program": "dft", "energy_above_hull_meV_per_atom": 0, "magnetic_order": "none"}, "notes_on_the_results": {"notes": ["Those differ slightly, which adds to the error of any difference between the runs, and can by itself fail a check.", "The field's k-mesh was a little too coarse. So HSE06's response is corrected by two thirds of the change that r²SCAN shows from that mesh to a converged one, since HSE06's electronic permittivity changed by about that share in our tests. Uncorrected, the mean electronic permittivity is 4.91.", "Where the gap without exact exchange is narrow or closed, as it is here, HSE06's electronic permittivity can be far off. In our test on PbS, as HSE06 relaxed it, it was 24% too low."]}, "run_times": {"this_property": ["HSE06 single point (24 atoms, 32 k-points): 47 s on 16 vCPUs (Intel Xeon).", "HSE06 DFPT permittivity and Born charges with their ground state (24 atoms, 32 k-points): 28 min on 32 vCPUs (Intel Xeon).", "r²SCAN DFPT permittivity and Born charges with their ground state (24 atoms, 32 k-points): 2.2 min on 16 vCPUs (AMD EPYC).", "r²SCAN DFPT permittivity and Born charges with their ground state (24 atoms, 72 k-points, further k-points of its own for the field's response): 2.1 min on 16 vCPUs (AMD EPYC).", "Together these used 16 vCPU-hours."]}}